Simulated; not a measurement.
{"molecule": "SiF3(NCO)", "what": "The cross section and rate for the ionisation of trifluoro(isocyanato)silane by electrons, with its polarisability, in the gas", "formula": "CF3NOSi", "ligands": {"NCO": "isocyanato"}, "about": "Each species is calculated as one molecule in vacuum, in its lowest form found. Molecules are chosen to fill series, and some have never been made.", "series": ["The ions of Si(NCO)X3, in the gas", "The ions of SiF3X, in the gas", "The ions of SiFₙ(NCO), in the gas", "The ions of SiF₄₋ₙ(NCO)ₙ, in the gas"], "method": {"structure": "The lowest form found of the neutral, a singlet, from starts that the learned potential OrbMol-v2 proposed. It was relaxed in ωB97X-D3(BJ), in PySCF.", "cross_section": "The binary-encounter-Bethe (BEB) model of Kim and Rudd (Phys. Rev. A 50, 3954), a formula with no fitted constant, on the binding and kinetic energies of Hartree–Fock orbitals from PySCF 2.15.1. Those are in def2-TZVP. The level with the largest share (99%) of the orbital that ωB97X-D3(BJ)'s ion lacks is moved to ωB97M-V's vertical ionisation energy, as is any that lies above that, and the others keep Hartree–Fock's energies, which are often too deep. The rates depend strongly on those levels, so they're rougher than the peak. It's the total over all the ions that a collision gives, but leaves out excitation followed by autoionisation. Orbitals of like energies are listed together. Atoms beyond Ne have that basis uncontracted, and SBKJC core potentials, after Huo and Kim (Chem. Phys. Lett. 319, 576). Ionisation from those cores is left out.", "on_G₀W₀'s_levels": "The same sum, on ωB97X-D3(BJ)'s orbitals in that basis, with their binding energies from PySCF's G₀W₀ (density-fitted, by analytic continuation), and with no level moved. Each estimates a band of the photoelectron spectrum, without spin–orbit coupling, though beyond about 20 eV a real band often breaks up into satellites. Levels that DFT puts deeper than 40 eV only keep DFT's energies, and are marked so. A level's make-up is Löwdin's, in the free atoms' orbitals.", "dipole_and_polarisability": "ωB97M-V without its VV10 term, in PySCF, with all electrons in x2c-TZVPPall and diffuse functions. The polarisability is the electronic part alone, from the dipole in small static fields."}, "checks_against_measurements": ["On 13 measured peak cross sections of main-group molecules (etchants, CO2 and halides of Si, Ga, Ge and Sn), BEB on Hartree–Fock's levels is off by a mean of 1.54 Å² (20.6%), and it misses the limits that were set beforehand (20% in values, 50% in their differences, and 85% of those with the right sign). Its mean signed error is -9.8%, and its largest is 3.71 Å². Its differences between related molecules are 38% off, and 10 of the 11 that are clearly not zero have the right sign. On those 13, BEB on G₀W₀'s levels is off by 22.7%, and misses the limits too. On 7 more (alcohols, oxides of nitrogen and C2H2), which are too few to judge, the two are off by 12.5% and 20.6%, or 16.1% and 19.5% with a rough value for SiMe4.", "The rates, and the cross sections away from the peak, aren't checked.", "On 240 measured photoelectron bands up to 20 eV, of 50 small closed-shell molecules with no metal (matched in order), G₀W₀ is off by a mean of 0.24 eV (1.6%) and at most 1.0 eV, which passes the limit of 3% that was set beforehand. On 58 measured first bands of closed shells, many with heavy atoms, G₀W₀ is off by a mean of 0.15 eV (1.3%) and at most 0.5 eV, which passes the limit of 3% that was set beforehand. Radicals' aren't checked.", "On 16 measured polarisabilities (of hydrides, halides, three metallocenes and OsO4), ωB97M-V is off by a mean of 0.31 Å³ (3.6%), which passes the limit of 6% that was set beforehand, as do its trends. It had no case like this one, so this counts as unchecked."], "vertical_ionisation_energy_eV": {"ωB97M-V": 12.43, "PBE0-D3(BJ)": 12.35, "r²SCAN-D4": 12.16, "B2GP-PLYP-D3(BJ)": 12.59, "CCSD(T)": 12.51}, "Hartree–Fock_orbitals_[binding_eV,kinetic_eV,electrons]": [[13.5, 52.2, 2, "moved to the ionisation energy"], [13.6, 52.5, 2], [18.2, 88.5, 2], [18.4, 64.6, 4], [18.9, 69.4, 4], [19.3, 79.7, 6], [20.8, 74.5, 6], [21.8, 69.3, 2], [24.2, 52.9, 2], [35.2, 58.9, 2], [40.9, 75.5, 2], [44.5, 102.4, 6], [311.5, 436.0, 2], [424.9, 601.6, 2], [561.8, 794.4, 2], [716.5, 1013.4, 6]], "BEB_cross_section_Å²": {"15 eV": 0.216, "20 eV": 0.88, "30 eV": 3.43, "50 eV": 6.41, "70 eV": 7.71, "100 eV": 8.31, "200 eV": 7.59, "500 eV": 4.98, "1000 eV": 3.16}, "its_peak": {"eV": 112, "Å²": 8.34}, "BEB_rate_coefficient_for_Maxwellian_electrons_m³_per_s": {"kT = 2 eV": {"value": 2.9e-17, "with_the_methods'_highest_and_lowest_ionisation_energies": [2.8e-17, 3.3e-17]}, "kT = 3 eV": {"value": 3.9e-16, "with_the_methods'_highest_and_lowest_ionisation_energies": [3.8e-16, 4.1e-16]}, "kT = 5 eV": {"value": 4.1e-15, "with_the_methods'_highest_and_lowest_ionisation_energies": [4e-15, 4.2e-15]}, "kT = 10 eV": {"value": 3.3e-14, "with_the_methods'_highest_and_lowest_ionisation_energies": [3.3e-14, 3.3e-14]}}, "on_G₀W₀'s_levels": {"G₀W₀_levels_[binding_eV,kinetic_eV,electrons,make-up]": [[12.7, 56.4, 4, "56% N 2p, 37% O 2p"], [16.1, 90.6, 2, "100% F 2p"], [16.6, 84.8, 4, "92% F 2p"], [17.2, 50.7, 4, "35% O 2p, 32% C 2p"], [17.2, 81.0, 6, "92% F 2p"], [18.3, 71.5, 2, "62% O 2p, 20% O 2s"], [18.9, 74.8, 4, "82% F 2p"], [19.8, 71.0, 2, "64% F 2p"], [21.9, 51.0, 2, "44% N 2p"], [30.2, 60.5, 2, "47% N 2s, 26% C 2p"], [35.2, 76.7, 2, "55% O 2s"], [38.3, 105.6, 4, "88% F 2s"], [39.2, 96.5, 2, "81% F 2s"], [284.5, 435.2, 2, "99% C 1s", "DFT's"], [393.5, 601.2, 2, "99% N 1s", "DFT's"], [525.1, 793.7, 2, "100% O 1s", "DFT's"], [674.6, 1012.8, 6, "100% F 1s", "DFT's"]], "BEB_cross_section_Å²": {"15 eV": 0.249, "20 eV": 1.38, "30 eV": 4.43, "50 eV": 7.76, "70 eV": 9.12, "100 eV": 9.67, "200 eV": 8.69, "500 eV": 5.63, "1000 eV": 3.56}, "its_peak": {"eV": 106, "Å²": 9.68}, "BEB_rate_coefficient_for_Maxwellian_electrons_m³_per_s": {"kT = 2 eV": 3.8e-17, "kT = 3 eV": 5.3e-16, "kT = 5 eV": 5.5e-15, "kT = 10 eV": 4.2e-14}, "agreement": "Its first level, at 12.63 eV, is 2% above ωB97M-V's vertical ionisation energy. Its peak is 16% above that on Hartree–Fock's levels, and its rate at kT = 3 eV is 36% above theirs."}, "in_ωB97M-V": {"dipole_moment_D": 0.24, "mean_polarisability_Å³": 6.27}, "atoms_in_ωB97X-D3(BJ)_Å": "Si 0.000 0.000 0.000; F -0.155 -1.318 -0.840; F -1.368 0.776 -0.030; F 0.314 -0.388 1.492; O 2.737 2.744 -0.728; C 1.987 1.863 -0.666; N 1.230 0.931 -0.648", "run_times": ["ωB97X-D3(BJ) relaxations of a neutral species, with its vibrations, and its single points in four functionals and with spin–orbit coupling, and its ions at that structure, its Hartree–Fock orbitals and its dipole in small fields, in PySCF (7 atoms): 445 s on 4 vCPUs (Intel Xeon).", "ωB97X-D3(BJ) single points of a neutral and its cation, with the neutral's Hartree–Fock orbitals and G0W0 levels, in PySCF (7 atoms): 31 s on 4 vCPUs (AMD EPYC)."]}